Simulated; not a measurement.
{"formula": "CuAlGeSe4", "space_group": "I-4", "property": "Pockels effect", "method": {"name": "r²SCAN perturbation theory for χ⁽²⁾, the Raman tensors, the Born charges and the vibrations at Γ, in a clamped cell at 0 K and at low optical frequency", "program": "The DFT code, with our own scripts for combining those by Veithen, Gonze and Ghosez's formula", "known_error": "In our tests on three crystals whose gaps in r²SCAN are under 1.5 eV, CdSe's r was 0.9 times the measured one, GaAs's 1.4 times, and CuCl's had the wrong sign."}, "notes": ["r is in Voigt's notation, with x, y and z along a, b and c. Symmetry gives the entries that aren't listed, and all change sign in the inverted crystal.", "Each largest value is over all polarisations of the light and directions of the field. The field's sense, which isn't given, is the one that makes r positive, and its parts' signs follow that.", "A field E changes the refractive index n by −n³rE/2.", "Copper's filled 3d levels lie too high in r²SCAN, which often makes the gap far too narrow, so the electrons' response may be several times too large.", "The remaining notes are on the crystal's structure and ground state.", "r²SCAN puts Cu's and Ag's filled d levels too high, so such a compound's gap is typically 0.6 to 1.1 eV too narrow, and can close."], "structure": {"cell": {"a": 5.526, "c": 10.735}, "sites": [["Cu", "2a", 0, 0, 0], ["Al", "2c", 0, 0.5, 0.25], ["Ge", "2b", 0, 0, 0.5], ["Se", "8g", 0.2359, 0.2582, 0.6312]], "relaxed_in": "r²SCAN", "starting_structure": "a calculated one from the Materials Project"}, "values": {"largest_r_pm_per_V": 3.92, "largest_n3r_pm_per_V": 93.6, "largest_n3r_over_the_permittivity_along_the_field_pm_per_V": 8.91, "of_the_largest_r": {"light_polarised": "at θ = 58° from z and φ = 44° from x", "field": "at θ = 49° from z and φ = 53° from x", "electrons_part_pm_per_V": 2.99, "ions_part_pm_per_V": 0.92, "clamped_permittivity_along_the_field": 10.5, "vibrations_that_give_most": [{"frequency_cm-1": 176, "part_pm_per_V": 0.69, "kinetic_energy": "61% on Se and 32% on Cu"}, {"frequency_cm-1": 269, "part_pm_per_V": -0.33, "kinetic_energy": "53% on Ge and 45% on Se"}, {"frequency_cm-1": 257, "part_pm_per_V": -0.33, "kinetic_energy": "57% on Ge and 42% on Se"}]}, "r_pm_per_V": {"r63": -3.59, "r41": -3.25, "r51": 0.39, "r13": -0.1}, "electrons_parts_pm_per_V": {"r63": -2.54, "r41": -2.68, "r51": -0.14, "r13": -0.14}, "ions_parts_pm_per_V": {"r63": -1.05, "r41": -0.57, "r51": 0.53, "r13": 0.03}, "refractive_indices_for_light_polarised": {"across c": 2.902, "along c": 2.822}}, "ground_state": {"method": "r²SCAN", "program": "dft", "energy_above_hull_meV_per_atom": 0, "magnetic_order": "none"}, "notes_on_the_results": {"notes": ["The electrons' response keeps r²SCAN's own gap, which is about 1.3 eV on its k-mesh, though a mesh can miss the band edges. The cell is clamped, as above its acoustic resonances, so the part that a piezoelectric strain adds is left out.", "The product n³r is largest for about the same light and field as r.", "The ratio of n³r to the clamped permittivity along the field is largest for about the same light and field as r."]}, "run_times": {"this_property": ["r²SCAN DFPT Raman tensors and χ⁽²⁾ with their ground state (7 atoms, 4×4×4 k-mesh, 7×7×7 k-mesh for the density and further k-points of its own for the field's response): 11 min on 16 vCPUs (Intel Xeon).", "r²SCAN DFPT Γ-point phonons, permittivity and Born charges with their ground state (7 atoms, 128 k-points, further k-points of its own for the field's response): 84 s on 4 vCPUs (AMD EPYC 9R45).", "Together these used 3.1 vCPU-hours."]}}